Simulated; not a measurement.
{"material": "amorphous Si₃₃Se₆₇", "family": "selector and phase-change alloys", "design": {"base": "Se", "second": "Si", "second_percent": 33, "third": null, "third_percent": 0, "fourth": null, "fourth_percent": 0}, "nominal_atomic_percent": {"Se": 67.0, "Si": 33.0}, "method": "One cell of this glass, which learned potentials quenched from the melt and DFT then relaxed. One cell's values scatter about the glass's. The melts were cooled under a load, which was chosen to bring six trial glasses near their measured densities. So fast a quench leaves more disorder than a real glass has, and the composition may really crystallise or unmix. VASP then calculated the cells in r²SCAN+rVV10 at one k-point, without spin. A cell counts as relaxed if no force is over 0.15 eV/Å. A learned potential proposes how the ions follow a strain or a field, and directions in which it slides are pinned. That can leave one cell's modulus a fifth too high. The moduli are Voigt's averages, an upper bound. Neighbours are counted within 0.4 Å of the sum of their covalent radii but not across four-membered rings, and their means are over the atoms. The mean bond length averages each kind of bond's median. The formation energy is from the elements' crystals and molecules, whose runs had their own cutoff and k-meshes, with no correction. The electrons' responses are plain r²SCAN's. The spectrum is of independent electrons on a finer mesh, with the empty bands raised by HSE06's shift. Tauc's line is fitted where α is 100,000 to 400,000 per cm. The index is at 1550 nm, from that spectrum alone. The index leaves out the defects' absorption, below the Tauc gap or under 0.25 eV in r²SCAN. A nearly gapless cell's index can be a fifth from the others'.", "check_against_measurements": {"summary": "Against measurements on chalcogenide films and glasses, this method's mean error, and its root-mean-square error in a change, were: density 3% low and 4% (32 cases, and 1 with no value); Young's modulus 14% low and 20% (32 cases); index 7% high and 11% (18 cases); dielectric constant κ 4% high and 24% (8 cases, and 2 with no value); Tauc gap 22% low and 29% (27 cases). Over amorphous materials of all sorts, they were 1% high and 2% for 50 bond lengths, and 1% high and 13% for 53 coordination numbers. Between like materials the Tauc gap did no better than predicting no change. There were too few cases to judge dielectric constant κ. No formation energy or thermal conductivity was compared.", "properties": {"density": {"bar": "met", "least_change_taken_as_resolved": "10%"}, "Young's modulus": {"bar": "missed, with an error in a change of 20%, against a bar of 13% and 44% for predicting no change", "least_change_taken_as_resolved": "22%"}, "refractive index": {"bar": "missed, with an error in a change of 11%, against a bar of 3.5% and 22% for predicting no change", "least_change_taken_as_resolved": "13%"}, "mean bond length": {"bar": "missed, with an error in a change of 2.7% among films, against a bar of 2% and 22% for predicting no change", "least_change_taken_as_resolved": "4%"}, "mean coordination number": {"bar": "missed, with an error in a change of 13% (15% among films), against a bar of 10% and 69% for predicting no change", "least_change_taken_as_resolved": "17%"}}, "failed": {"Tauc gap, between like materials": "an error in a change of 29%, against a bar of 9% and 24% for predicting no change"}}, "atoms_in_the_cell": {"Se": 67, "Si": 33}, "density_g_per_cm3": 3.117, "mean_coordination": 2.66, "mean_bond_length_angstrom": 2.29, "formation_energy_ev_per_atom": -0.391, "failures": ["It gave no elastic constants. They came out unstable, which this method's noise can cause."], "structure_from_the_learned_potential": {"cubic_cell_side_angstrom": 14.865, "positions_angstrom": {"Se": [[14.315, 12.482, 9.786], [4.941, 12.818, 4.347], [4.902, 14.791, 11.708], [2.917, 11.565, 1.439], [4.873, 11.375, 13.449], [12.706, 4.215, 3.869], [11.251, 2.31, 6.65], [13.565, 8.027, 5.049], [11.672, 9.384, 7.578], [13.14, 9.121, 1.574], [11.497, 13.164, 7.274], [4.67, 14.485, 0.753], [10.724, 4.046, 0.935], [12.683, 11.249, 13.368], [6.01, 2.22, 7.34], [7.663, 4.912, 13.632], [4.19, 3.77, 14.807], [12.34, 6.072, 12.919], [7.032, 11.643, 10.823], [5.594, 13.355, 7.644], [10.193, 7.073, 3.275], [7.8, 0.307, 5.099], [2.989, 8.164, 10.271], [1.404, 6.756, 13.009], [2.048, 9.743, 4.244], [11.963, 0.548, 10.117], [12.405, 3.965, 9.746], [14.079, 7.216, 9.94], [7.186, 9.693, 4.883], [8.551, 3.817, 9.719], [10.717, 2.7, 12.65], [11.215, 12.495, 1.418], [2.662, 2.174, 6.432], [9.898, 13.989, 13.059], [5.298, 8.708, 3.836], [7.684, 7.401, 10.765], [6.22, 5.555, 2.201], [13.853, 11.489, 5.224], [1.697, 13.675, 13.378], [2.881, 6.899, 6.51], [3.177, 12.084, 10.305], [0.701, 9.698, 7.865], [1.52, 0.704, 10.196], [1.527, 0.082, 3.852], [4.823, 2.283, 3.416], [4.412, 9.903, 7.358], [8.799, 13.023, 4.773], [9.949, 9.09, 0.11], [8.376, 10.838, 7.764], [13.192, 0.046, 13.796], [8.546, 14.621, 8.944], [10.443, 10.328, 4.121], [1.314, 3.431, 2.997], [14.402, 4.734, 6.848], [2.701, 5.344, 3.115], [10.836, 11.664, 10.388], [10.617, 5.754, 6.638], [6.691, 5.758, 7.404], [14.272, 0.652, 7.273], [5.161, 4.952, 10.827], [14.565, 3.284, 12.835], [2.053, 13.275, 7.158], [1.552, 4.629, 9.749], [8.866, 3.674, 3.981], [5.174, 7.352, 13.8], [6.864, 11.615, 1.695], [14.3, 5.574, 0.978]], "Si": [[12.067, 5.782, 0.424], [1.373, 0.311, 6.124], [2.753, 14.059, 11.373], [14.28, 5.103, 9.085], [11.511, 0.54, 12.346], [10.566, 11.265, 8.146], [6.406, 6.241, 12.249], [12.18, 13.226, 9.449], [7.075, 0.189, 7.248], [11.292, 7.79, 1.409], [4.846, 12.628, 2.088], [6.979, 11.815, 3.968], [3.495, 12.858, 14.518], [4.413, 4.164, 2.183], [2.68, 2.042, 4.167], [11.739, 10.5, 0.435], [0.57, 14.124, 8.671], [7.024, 5.523, 9.632], [12.286, 4.301, 6.119], [1.306, 6.696, 10.69], [10.636, 4.821, 3.109], [2.664, 8.586, 8.038], [9.554, 3.76, 6.165], [14.569, 5.427, 13.613], [3.714, 8.805, 5.479], [12.194, 9.892, 5.368], [5.083, 12.525, 11.508], [12.537, 3.851, 11.983], [7.717, 3.703, 7.601], [5.802, 5.399, 14.847], [7.417, 12.642, 8.809], [11.749, 13.169, 14.171], [0.23, 9.637, 5.617]]}}, "structure_relaxed_by_dft": {"cubic_cell_side_angstrom": 14.907, "positions_angstrom": {"Se": [[14.426, 12.611, 9.9], [5.009, 12.784, 4.365], [5.008, 14.816, 11.792], [2.945, 11.559, 1.437], [4.881, 11.36, 13.46], [12.72, 4.211, 3.851], [11.3, 2.28, 6.627], [13.651, 8.067, 5.066], [11.81, 9.451, 7.59], [13.17, 9.154, 1.568], [11.621, 13.222, 7.33], [4.763, 14.45, 0.781], [10.735, 4.077, 0.92], [12.691, 11.296, 13.454], [6.009, 2.089, 7.304], [7.561, 4.729, 13.53], [4.099, 3.783, 0.029], [12.31, 6.119, 12.96], [7.064, 11.633, 10.823], [5.671, 13.283, 7.615], [10.268, 7.079, 3.334], [7.906, 0.21, 5.069], [2.927, 8.205, 10.291], [1.328, 6.823, 12.991], [2.101, 9.802, 4.28], [11.98, 0.576, 10.158], [12.344, 4.038, 9.767], [14.064, 7.288, 9.889], [7.203, 9.605, 4.929], [8.51, 3.719, 9.669], [10.704, 2.711, 12.678], [11.193, 12.552, 1.436], [2.651, 2.384, 6.598], [9.922, 14.051, 13.088], [5.338, 8.569, 3.911], [7.659, 7.282, 10.704], [6.356, 5.52, 2.103], [13.922, 11.53, 5.139], [1.772, 13.718, 13.435], [2.788, 6.932, 6.558], [3.243, 12.195, 10.296], [0.726, 9.852, 7.871], [1.615, 0.788, 10.335], [1.441, 0.349, 4.009], [4.794, 2.376, 3.521], [4.468, 9.86, 7.387], [8.875, 12.926, 4.743], [9.948, 9.13, 0.181], [8.515, 10.845, 7.793], [13.21, 0.055, 13.847], [8.591, 14.617, 8.918], [10.484, 10.309, 4.126], [1.351, 3.768, 3.217], [14.38, 4.775, 6.854], [2.881, 5.57, 3.185], [10.963, 11.699, 10.429], [10.577, 5.705, 6.634], [6.654, 5.627, 7.314], [14.33, 0.806, 7.48], [5.082, 4.907, 10.717], [14.557, 3.352, 12.792], [2.085, 13.489, 7.241], [1.465, 4.671, 9.749], [8.88, 3.634, 3.954], [5.177, 7.271, 13.747], [6.867, 11.485, 1.715], [14.325, 5.591, 0.933]], "Si": [[12.077, 5.822, 0.43], [1.373, 0.513, 6.286], [2.844, 14.134, 11.447], [14.237, 5.149, 9.092], [11.538, 0.563, 12.389], [10.688, 11.31, 8.189], [6.349, 6.131, 12.173], [12.283, 13.296, 9.509], [7.129, 0.091, 7.193], [11.316, 7.817, 1.439], [4.898, 12.58, 2.11], [7.022, 11.723, 3.987], [3.553, 12.857, 14.575], [4.468, 4.241, 2.238], [2.656, 2.271, 4.327], [11.744, 10.545, 0.475], [0.62, 14.285, 8.81], [6.979, 5.424, 9.548], [12.286, 4.297, 6.1], [1.228, 6.749, 10.674], [10.642, 4.818, 3.106], [2.634, 8.649, 8.058], [9.558, 3.686, 6.143], [14.548, 5.486, 13.606], [3.727, 8.784, 5.51], [12.259, 9.93, 5.356], [5.139, 12.547, 11.544], [12.498, 3.902, 12.008], [7.698, 3.58, 7.541], [5.793, 5.324, 14.824], [7.489, 12.623, 8.813], [11.754, 13.225, 14.234], [0.257, 9.703, 5.618]]}}, "run_times": ["melt and quench on a learned NEP in LAMMPS, and an anneal on PET-MAD-S 1.6, 6 runs (100 atoms): 668 to 1,056 s each on 4 vCPUs (AMD EPYC, Intel Xeon).", "r²SCAN+rVV10 relaxation in VASP, 6 runs (100 atoms): 309 to 1,628 s each on 16 vCPUs (AMD EPYC, Intel Xeon).", "r²SCAN response to a field in VASP, 4 runs (100 atoms): 985 to 1,423 s each on 16 vCPUs (AMD EPYC, Intel Xeon).", "r²SCAN+rVV10 force constants in VASP, 4 runs (100 atoms): 311 to 837 s each on 16 vCPUs (AMD EPYC, Intel Xeon).", "r²SCAN+rVV10 elastic constants in VASP, 4 runs (100 atoms): 772 to 1,144 s each on 16 vCPUs (Intel Xeon).", "HSE06 levels in VASP, 4 runs (100 atoms): 134 to 323 s each on 16 vCPUs (AMD EPYC, Intel Xeon).", "r²SCAN optical spectrum in VASP, 4 runs (100 atoms): 354 to 508 s each on 16 vCPUs (Intel Xeon).", "r²SCAN+rVV10 elastic constants in VASP, with no result, 2 runs: 882 to 1,124 s each on 16 vCPUs (AMD EPYC, Intel Xeon)."]}